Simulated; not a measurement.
{"formula": "K4BeP2", "space_group": "R-3m", "property": "point defect", "of": {"defect": "Li on Be's site"}, "method": {"name": "r²SCAN+rVV10 supercell at one k-point, searched from several starting structures in PBEsol, corrected for its size, and set against HSE06's band edges", "program": "VASP 6.6.1, with our DFT code for the band edges and the permittivity, and pydefect 0.10.1 for the correction", "known_error": "Twenty-four acceptors' levels were 0.26 eV from measured ones on average, and mostly too deep, and localised holes were up to 0.8 eV too deep; formation energies were 0.5 eV off for Schottky and Frenkel pairs, nearly all in halides, and a like calculation of neutral oxygen vacancies was 0.8 eV off."}, "notes": ["Charges from +1 to −1 were calculated, in a supercell of 56 atoms whose images lie 11.1 Å apart. There, at one mean-value k-point, away from Γ, VASP relaxed seven defect structures with PBEsol, and then, with r²SCAN+rVV10, the best at each charge that the defect held. A relaxation stops, often at its first step in the second functional, once it is predicted to gain under 4 meV more in the first or 8 meV in the second, and that gain is counted. One that runs out of steps may have up to 50 meV left. The size correction (after Kumagai and Oba) uses a static permittivity of 6.4 to 10.0 by axis.", "Only the nearest neighbours are listed, so longer bonds may be left out.", "The remaining notes are on the crystal's structure and ground state.", "The gap in r²SCAN+rVV10 is typically 20 to 30% too narrow, by our tests."], "caution": "Some of these results are doubtful; see the notes after them.", "structure": {"cell": {"a": 5.529, "c": 25.056}, "sites": [["K", "6c", 0, 0, 0.2085], ["K", "6c", 0, 0, 0.3761], ["Be", "3a", 0, 0, 0], ["P", "6c", 0, 0, 0.0791]], "relaxed_in": "r²SCAN+rVV10", "starting_structure": "a measured one from the Crystallography Open Database"}, "values": {"host_band_gap_eV": 1.89, "stable_charges": [0, -1], "further_charges_may_be_stable": true, "transition_levels": [{"charges": "0/-1", "above_valence_band_eV": 1.11, "below_conduction_band_eV": 0.77, "kind": "hole localised at the defect"}], "formation_energy_with_fermi_level_at_valence_band_top_eV": {"0": 0.88, "-1": 1.99}, "formation_energy_with_fermi_level_in_mid_gap_eV": 0.88, "growth_for_these_energies": {"favours_the_defect": "most", "chemical_potentials_from_elements_at_0_K_eV": {"Li": -0.72, "Be": -0.96}, "in_equilibrium_with": ["solid K₃P from the Materials Project", "solid K₅P₄ (structure by analogy)", "solid KLi₂P (structure by analogy)"]}, "unpaired_electrons": {"0": 1, "-1": 0}}, "ground_state": {"method": "r²SCAN+rVV10", "program": "our DFT code", "energy_above_hull_meV_per_atom": 0, "magnetic_order": "none"}, "notes_on_the_results": {"notes": ["Aligned by the mean electrostatic potential, HSE06's valence-band top lies 0.25 eV below r²SCAN+rVV10's, and its conduction-band bottom 0.12 eV above r²SCAN+rVV10's, whose gap is 1.51 eV with the supercell's settings. Unless it is said below, a deep level stays put while those edges move, so its depth changes by that edge's shift.", "At the level (0/−1) the hole is localised on and around one P (one with 7 K and 1 Li neighbours). Its energy is taken from the orbital that it empties, in the distorted cell with that orbital filled, since r²SCAN would spread it out, and moves with the valence-band top from r²SCAN to HSE06. In our tests holes that spread this far over their neighbours came out 0.2 to 0.3 eV too deep in a cell of the usual size. It isn't known whether the defect can turn positive, since no starting structure put a second hole into the first one's distortion.", "At a charge of −1, it has 2 P at 2.26 Å, where Be had 2 P at 1.98 Å. At a charge of 0 the defect has the localised hole. 29% of its orbital is on one P, with 29% on another P, 4.5 Å away. The first P's bond to Li, of 2.26 Å, shortens by 0.01 Å, and its 7 bonds to K, of 3.09 to 3.34 Å, lengthen by between 0.02 and 0.07 Å.", "The following capture's numbers are only for information, and aren't settled, since the carrier is loosely trapped, and in GaN such a one's emission came out 0.8 eV too low. At a charge of 0 the defect can capture an electron from the conduction-band bottom, which frees 0.77 eV. The atoms then move, by 1.5 amu^½ Å in mass-weighted distance, and give 0.22 eV to phonons, so the emission peaks at 0.55 eV. Of that relaxation, 0.15 eV is the correction for the cell's size, mostly for the ions' polarisation beyond it. The motion and its forces are only those within the cell. They relax too little within the cell for the phonons' energy to be told from noise, but by a classical estimate the band is 0.25 eV wide at half its height at 300 K. As it came, that energy is 23 meV, for a Huang–Rhys factor of 9.9, which is only for information. The two states' parabolas cross 0.34 eV up, which is the classical barrier to capture without light. Any error in HSE06's gap passes into these energies.", "Whether the perfect crystal traps a hole as deeply isn't known.", "The supercell's shape and volume were held, and the strain around this Li reaches its images, so the formation energies may be too high or too low."]}, "run_times": {"this_property": ["Our DFT code, r²SCAN single point, 2 runs (7 atoms): 3 s (49 k-points) and 6 s (196 k-points) on 4 vCPUs (AMD EPYC).", "Our DFT code, r²SCAN single point with band energies, 2 runs (7 atoms, 49 k-points): 3 s (bands at 9 k-points) and 7 s (bands at 36 k-points) on 4 vCPUs (AMD EPYC).", "Our DFT code, HSE06 single point with band energies (7 atoms, 49 k-points, bands at 1 k-point): 20 s on 16 vCPUs (Intel Xeon).", "Our DFT code, r²SCAN single point with band energies (7 atoms, 108 k-points, bands at 4 k-points): 5 s on 4 vCPUs (Intel Xeon).", "Our DFT code, r²SCAN DFPT Γ-point phonons, permittivity and Born charges with their ground state (7 atoms, 108 k-points, further k-points of its own for the field's response): 24 s on 16 vCPUs (Intel Xeon).", "pydefect, finite-size charge corrections, 11 runs: 2 to 3 s each on 4 vCPUs (AMD EPYC), summing to 24 s.", "Its runs, timed or not, include those on the perfect crystal, and any on an element, but not those behind its hull of competing phases."]}}